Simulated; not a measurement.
{"formula": "NaLuPd6O8", "space_group": "Pm-3", "property": "dilute substitutional solute", "of": {"solute": "Ti"}, "method": {"name": "r²SCAN supercell, relaxed in a fixed cell and corrected for its strain", "program": "dft", "known_error": "In pure non-magnetic metals, plain r²SCAN missed 22 measured heats of solution by 0.13 eV on average and up to 0.5, 32 changes of volume by 0.6 Å³ and up to 3.8, with transition metals' the worst, and 18 bindings with a vacancy by 0.07 eV and up to 0.2, and all three heats at saturation were 0.3 to 0.7 eV too high; no compound was checked."}, "notes": ["One atom of Ti took the place of one of Lu or Pd or Na or O in a supercell of 64 atoms that repeats every 9.9 Å, and the atoms were relaxed in the fixed cell. Each of four unlike sites was calculated."], "caution": "Some of these results are doubtful; see the notes after them.", "structure": {"cell": {"a": 5.743}, "sites": [["Na", "1a", 0, 0, 0], ["Lu", "1b", 0.5, 0.5, 0.5], ["Pd", "6f", 0.2501, 0, 0.5], ["O", "8i", 0.2615, 0.2615, 0.2615]], "relaxed_in": "r²SCAN", "starting_structure": "a calculated one from the Materials Project"}, "values": {"replaces": "Lu", "heat_of_solution_from_its_element_eV": -5.54, "chemical_potential_of_the_replaced_atom_for_that_heat_from_its_element_eV": -8.29, "heat_of_solution_at_saturation_eV": 2.29, "change_of_volume_Å3_per_solute_atom": -2.0}, "ground_state": {"method": "r²SCAN", "program": "dft", "energy_above_hull_meV_per_atom": 0, "magnetic_order": "none"}, "notes_on_the_results": {"notes": ["Those differ slightly, which adds to the error of any difference between the runs, and can by itself fail a check.", "Its heat of solution on Lu is −5.54 eV, counted from ω-Ti (space group P6/mmm, lower in r²SCAN than its usual form), so dissolving it gives off heat. That is for the growth of the host that favours the solute most, with a chemical potential, counted from the element at 0 K, of −8.29 eV for Lu, in equilibrium with O₂ gas at 1000 K and 1 bar, solid PdO from the Materials Project and solid NaPd₃O₄ from the Materials Project. The heat would be −4.82 eV on Pd, −2.65 eV on Na and 2.69 eV on O, in the growth that favours each. So those differences needn't be site preferences. The Ti prefers the site of Lu to that of Pd by 0.82 eV where the host is grown poorest in Lu, the site of Lu to that of Pd by 0.44 eV where it is poorest in Pd, the site of Lu to that of Pd by 0.54 eV where it is poorest in Na, and the site of Lu to that of Pd by 0.31 eV where it is poorest in O. At saturation the heat on Lu is 2.29 eV, with chemical potentials, counted from the elements at 0 K, of −7.77 eV for Ti and −8.21 eV for Lu, in equilibrium with elemental Pd, solid PdO from the Materials Project, solid NaPd₃O₄ from the Materials Project and solid Na₄Ti₅O₁₂ from the Materials Project. The higher the heat at saturation, the less dissolves.", "With the Ti on Lu, relaxing moves the nearest atoms: 8 O by between 0.28 Å inwards and 0.34 Å outwards. The Ti ends 0.32 Å off the site, and as nearest neighbours has 8 O at 1.99 to 3.04 Å and 3 Pd at 2.99 Å. By the cell's stress and the host's bulk modulus, each atom of Ti would shrink the crystal by 2.0 Å³, or 17% of a mean atom's volume. The Ti has next to no moment.", "On Pd the Ti would change the volume by +1.5 Å³, has next to no moment, and has 4 O at 1.93 Å. On Na it would change the volume by +4.7 Å³, has a moment of 0.72 μB, and has 8 O at 2.09 to 2.77 Å. On O it would change the volume by +18.4 Å³, has next to no moment, and has 3 O at 2.18 Å, 3 Pd at 2.20 Å and 1 Lu at 2.66 Å.", "No site between the atoms was calculated. Each cell was relaxed again after the Ti had been pushed 0.3 Å off its place, so that no symmetry could hold it. That lowered the cell's energy by 0.04 eV for the lone Ti on Lu and 0.20 eV for the lone Ti on Na, and the results above are for those forms. A lower form may still have been missed. Zero-point motion and the entropy of vibrations are left out.", "Only the neutral solute was calculated. The host's bands only touch or overlap slightly, so the real crystal may have a gap, and a charged solute may then cost less.", "The remaining notes are on the crystal's structure and ground state.", "The ground state's bands, in r²SCAN, touch or overlap only slightly, and that functional can close a real gap."]}, "run_times": {"this_property": ["Choice of a supercell: 3 s on 16 vCPUs (AMD EPYC).", "r²SCAN single point, 13 runs: from 11 s (16 atoms, 864 k-points) to 11 min (64 atoms, 6×6×6 k-mesh) on 16 vCPUs (Intel Xeon), summing to 32 min.", "r²SCAN single point (64 atoms, 6×6×6 k-mesh, spin-polarised): 14 min on 32 vCPUs (Intel Xeon).", "r²SCAN relaxation in a fixed cell, 16 runs (64 atoms, 3×3×3 k-mesh): from 22 s (4 steps) to 10 min (spin-polarised, 8 steps) on 16 vCPUs (Intel Xeon), summing to 38 min.", "r²SCAN single point (64 atoms, 3×3×3 k-mesh, spin-polarised): 99 s on 16 vCPUs (Intel Xeon).", "Together these used 27 vCPU-hours.", "Its runs, timed or not, include those on the perfect crystal, but not any shared ones behind its elements' energies and its competing phases."]}}